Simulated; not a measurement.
{"formula": "Fe3Ga", "space_group": "Fm-3m", "property": "shifts of the vibrations at Γ with pressure", "method": {"name": "harmonic modes at Γ, from force constants by displacements in r²SCAN, in cells with 2% less and more volume, with the shape and atoms relaxed, in the same magnetic order", "program": "The DFT code, with our own scripts for the modes and their slopes", "known_error": "In our only test on a metal, Sb, the slope was nearly twice the measured one, while in 14 insulators without moments, half of 62 measured slopes, all under 10 cm⁻¹ per GPa, were met within 0.4."}, "notes": ["A Grüneisen parameter is −d ln ν/d ln V, and a slope is that times the frequency over the bulk modulus, both at zero pressure and 0 K.", "In our tests on 20 non-magnetic metals in r²SCAN, 1.5 times the k-points along each axis changed the highest line's Grüneisen parameter by 3% or less in 18, and by 10 and 14% in the other two.", "In our tests, two codes' Grüneisen parameters differed by up to 0.15 for lines above 170 cm⁻¹, and mostly by up to 0.4 for those from 90 to 150, and none under 90 was compared.", "The k-points can move a metal's low modes far: in our tests a denser mesh raised one by half in one metal, and made a large imaginary one real in another.", "Wavevectors q are in the reciprocal axes of the conventional cell.", "The remaining notes are on the crystal's structure and ground state.", "A real form can lie above another if it is made at high pressure or temperature. DFT can also misrank two forms, as r²SCAN puts rutile above anatase, and hcp Co above bcc.", "r²SCAN puts the magnetic metals Cr, Fe and Co too low in energy beside many of their compounds, so one that has been made can seem unstable, most of all where that element is among its competing phases.", "r²SCAN can give a metal moments that are too large, or that the real one lacks, and can choose the wrong order."], "caution": "Some of these results are doubtful; see the notes after them.", "structure": {"cell": {"a": 5.794}, "sites": [["Fe", "4a", 0, 0, 0], ["Fe", "8c", 0.25, 0.25, 0.25], ["Ga", "4b", 0.5, 0.5, 0.5]], "relaxed_in": "r²SCAN", "starting_structure": "a calculated one from the Materials Project"}, "values": {"highest_mode_slope_cm-1_per_GPa": 3.0, "highest_mode_gruneisen_parameter": 1.6, "least_gruneisen_parameter_of_modes_from_50_cm-1": 1.6, "modes": [{"frequency_cm-1": 181, "symmetry": "T2g", "allowed_in": "Raman", "gruneisen_parameter": 2.28, "slope_cm-1_per_GPa": 2.7, "kinetic_energy_and_motion": "Fe 100%"}, {"frequency_cm-1": 203, "symmetry": "T1u", "allowed_in": "infrared", "gruneisen_parameter": 2.11, "slope_cm-1_per_GPa": 2.8, "kinetic_energy_and_motion": "Ga 52%, Fe 48%"}, {"frequency_cm-1": 290, "symmetry": "T1u", "allowed_in": "infrared", "gruneisen_parameter": 1.6, "slope_cm-1_per_GPa": 3.0, "kinetic_energy_and_motion": "Fe 82%, Ga 18%"}], "bulk_modulus_GPa": 154}, "ground_state": {"method": "r²SCAN", "program": "dft", "energy_above_hull_meV_per_atom": 65, "magnetic_order": "ferromagnetic"}, "notes_on_the_results": {"notes": ["If it's really a metal, free electrons largely hide the infrared lines.", "Its harmonic spectrum, by frozen waves, has a mode of 50i cm⁻¹ at q = (1/2, 1/2, 0), so the crystal may distort at 0 K, and all of this is for the undistorted structure. r²SCAN can invent an imaginary mode in a magnetic metal: in our test it gave a stable ferromagnet (hcp Co) a large one, in two programs.", "The remaining notes are on the crystal's structure and ground state.", "The crystal lies 65 meV per atom above another structure of this formula, a measured one (COD 1525358) in space group Pm-3m."]}, "run_times": {"this_property": ["r²SCAN relaxation in a fixed cell, 3 runs (4 atoms, 16×16×16 k-mesh, spin-polarised, 1 step): 9 to 12 s each on 16 vCPUs (Intel Xeon), summing to 33 s.", "r²SCAN finite-difference Γ-point phonons with their ground state, 3 runs (4 atoms, 16×16×16 k-mesh, spin-polarised): 87 s to 2.7 min each on 16 vCPUs (Intel Xeon), summing to 5.9 min.", "Together these used 1.7 vCPU-hours."]}}